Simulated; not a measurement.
{"formula": "Li2ScHfPd2In2", "space_group": "P-4m2", "property": "relaxed structure and formation energy", "method": {"name": "r²SCAN", "program": "dft", "known_error": "On alloys and other crystals with few anions or none in our tests, it missed measured formation enthalpies by 0.05 eV per atom and volumes by 1.5% on average. Its competing phases and elements may have used any of our builds. Put on one zero, their energies agreed within 0.13 meV per atom in nine of ten, but about one magnetic run in fifty ended in another state."}, "notes": ["A learned potential took the relaxation's first steps, and DFT finished it. No distortion of lower symmetry was looked for, except any that an order of spins or orbitals brings, so the crystal may be unstable against one.", "The values with spin–orbit coupling rest on a further run, with no atom moved. All the others leave it out.", "The hull is built from a list of measured and predicted phases of these elements, in the same method. Most of those were relaxed by a learned potential and then loosely by DFT, which in a few left the potential's cell as it was.", "In our tests the cohesive energies of 22 transition metals missed by 0.4 eV per atom on average, and a compound carries its elements' errors in proportion.", "The states at the Fermi level are averaged over about 0.1 eV.", "A label such as In1 counts that element's sites, in the structure's order.", "Our list of phases has no other structure of this formula, so none was compared."], "values": {"formation_energy_eV_per_atom": -0.628, "energy_above_hull_meV_per_atom": 0, "cohesive_energy_eV_per_atom": 3.95, "band_gap_eV": 0.0, "states_at_fermi_level_per_eV_per_atom": 0.47, "unenhanced_sommerfeld_coefficient_mJ_per_K2_per_mol_of_atoms": 1.11, "density_g_per_cm3": 8.2, "volume_Å3_per_atom": 17.21, "magnetic_order": "none", "formation_energy_with_spin_orbit_eV_per_atom": -0.63, "band_gap_with_spin_orbit_eV": 0.0, "states_at_fermi_level_with_spin_orbit_per_eV_per_atom": 0.47, "dimensions_of_bonding": 3, "is_polar": false, "nearest_neighbours_Å": {"Hf–Pd": 2.79, "Pd–In": 2.79, "Li–In": 2.81, "Li–Sc": 2.81}, "neighbours": {"Li": "2 Sc at 2.81 Å, 4 In (2 at 2.81 and 2 at 2.83 Å), 2 Hf at 2.83 Å and 6 Pd (1 at 3.22, 4 at 3.26 and 1 at 3.27 Å)", "Sc": "4 Li at 2.81 Å, 4 Pd at 2.84 Å and 6 In (2 at 3.24 and 4 at 3.26 Å)", "Hf": "4 Pd at 2.79 Å, 4 Li at 2.83 Å and 6 In (2 at 3.24 and 4 at 3.26 Å)", "Pd": "2 Hf at 2.79 Å, 4 In (2 at 2.79 and 2 at 2.84 Å), 2 Sc at 2.84 Å and 6 Li (1 at 3.22, 4 at 3.26 and 1 at 3.27 Å)", "In1": "4 Li at 2.81 Å, 4 Pd at 2.84 Å, 2 Hf at 3.24 Å and 4 Sc at 3.26 Å", "In2": "4 Pd at 2.79 Å, 4 Li at 2.83 Å, 2 Sc at 3.24 Å and 4 Hf at 3.26 Å"}, "lowest_mixture_of_other_formulas": [{"formula": "LiScPdIn", "space_group": "F-43m", "share_of_atoms": 0.5, "formation_energy_eV_per_atom": -0.684, "structure_is_from": "Alexandria"}, {"formula": "Hf2Pd2In", "space_group": "P4_2/mnm", "share_of_atoms": 0.312, "formation_energy_eV_per_atom": -0.685, "structure_is_from": "the Materials Project"}, {"formula": "Li2In", "space_group": "Cmcm", "share_of_atoms": 0.188, "formation_energy_eV_per_atom": -0.356, "structure_is_from": "the Materials Project"}], "energy_above_that_mixture_meV_per_atom": -5}, "structure": {"cell": {"a": 4.607, "c": 6.488}, "sites": [["Li", "2g", 0, 0.5, 0.2469], ["Sc", "1a", 0, 0, 0], ["Hf", "1c", 0.5, 0.5, 0.5], ["Pd", "2g", 0, 0.5, 0.7426], ["In", "1b", 0.5, 0.5, 0], ["In", "1d", 0, 0, 0.5]], "relaxed_in": "r²SCAN", "before_relaxation": {"source": "a calculated one from the Open Quantum Materials Database", "space_group": "P-4m2", "cell": {"a": 4.625, "c": 6.525}, "sites": [["Li", "2g", 0, 0.5, 0.2475], ["Sc", "1a", 0, 0, 0], ["Hf", "1c", 0.5, 0.5, 0.5], ["Pd", "2g", 0, 0.5, 0.7418], ["In", "1b", 0.5, 0.5, 0], ["In", "1d", 0, 0, 0.5]]}}, "notes_on_the_results": {"notes": ["The formation energy is relative to bcc Li, hcp Sc (ferromagnetic in r²SCAN, unlike the real metal; the moments lower that metal by about 40 meV per Sc atom), hcp Hf, fcc Pd (ferromagnetic in r²SCAN, unlike the real metal; the moments lower that metal by about 10 meV per Pd atom) and tetragonal In.", "No lower state came from starting with parallel or opposed spins."]}, "run_times": {"relaxation_and_ground_state": ["The learned potential PET-MAD, first guess at the structure, which DFT may not use (8 atoms): 11 s on 4 vCPUs (AMD EPYC).", "r²SCAN single point, 9 runs: from 13 s (8 atoms, 256 k-points, light settings) to 58 s (16 atoms, 128 k-points, spin-polarised, light settings) on 4 vCPUs (Intel Xeon), summing to 4.9 min.", "r²SCAN single point (16 atoms, 128 k-points, spin-polarised, light settings): 34 s on 16 vCPUs (Intel Xeon).", "r²SCAN relaxation (8 atoms, 256 k-points, 5 steps): 36 s on 4 vCPUs (Intel Xeon).", "r²SCAN single point with band energies (8 atoms, 360 k-points, bands at 157 k-points): 37 s on 4 vCPUs (Intel Xeon).", "r²SCAN single point with density of states (8 atoms, 245 k-points, 1,960-point k-mesh for the density of states): 26 s on 4 vCPUs (Intel Xeon).", "r²SCAN+SOC single point with density of states (8 atoms, 245 k-points, 1,960-point k-mesh for the density of states): 62 s on 16 vCPUs (Intel Xeon).", "Together these used 52 vCPU-minutes."]}}